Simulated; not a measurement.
{"formula": "KNiInCl6", "space_group": "P312", "property": "magnetic ordering temperature, exchange couplings and magnons", "method": {"name": "r²SCAN+U+rVV10 (U = 2.4 eV on Ni) fit to collinear orders' energies, with a classical Monte Carlo", "program": "The DFT code and UppASD 6.0.2", "known_error": "On oxides and fluorides with a U it was mostly too low, and came within a quarter of the measured ordering temperature for 7 of 9 in our first test but only 1 of 11 in a second, where it gave 0.1 to 2 times the measured one, and it was far too high for a ferromagnetic iodide."}, "notes": ["These values belong to the calculated collinear order, which may well not be the real one, and another order would have others.", "The couplings are from the energies of collinear orders, with the relaxed crystal held. 14 runs were made, in cells of up to 36 atoms. The k-meshes have 12 to 32 points.", "The Curie–Weiss temperature is much rougher than an ordering temperature, and can have the wrong sign where couplings compete.", "With the same couplings, quantum spins S would have mean-field and Curie–Weiss temperatures (S + 1)/S times as large as these classical ones.", "With a U the couplings and magnons may still be too strong. Classical spins order too low, which can hide that in the temperature.", "The remaining notes are on the crystal's structure and ground state.", "In our tests on five chlorides and bromides, the gap in r²SCAN with a U was up to 1.5 eV too narrow.", "r²SCAN+U+rVV10 can choose the wrong magnetic order, or give one to a crystal that really has none."], "caution": "Some of these results are doubtful; see the notes after them.", "structure": {"cell": {"a": 6.38, "c": 6.803}, "sites": [["K", "1a", 0, 0, 0], ["Ni", "1d", "1/3", "2/3", 0.5], ["In", "1f", "2/3", "1/3", 0.5], ["Cl", "6l", 0.0128, 0.3729, 0.7069]], "relaxed_in": "r²SCAN+U+rVV10 (U = 2.4 eV on Ni)", "starting_structure": "a calculated one from the Alexandria database"}, "values": {"curie_temperature_K": null}, "ground_state": {"method": "r²SCAN+U+rVV10", "program": "dft", "energy_above_hull_meV_per_atom": 12, "magnetic_order": "ferromagnetic", "kind_of_order_is_decided_in_this_method": false}, "notes_on_the_results": {"notes": ["The fit is too poor for any of the figures below to be given as a value. Such a misfit comes from couplings of more than two spins, from orbitals that are filled differently in different orders, or from longer couplings than could be fitted.", "They are fitted to E = −Σ J e·e over pairs of unit vectors, so a positive J favours parallel spins. There are 4 couplings, out to 9.3 Å, which take in those of longer bonds. Of the couplings, 2 are too small to tell from none, and taken as none. The fit misses the energies by 0.01 meV per spin, where those energies span 0.10 meV per spin. The spins are Ni 2.0 μB, by the orders' net moments.", "The chief couplings in meV, each with the first atom's number of such neighbours: Ni–Ni −0.01 (6 at 6.38 Å), −0.01 (6 at 9.33 Å).", "All of one atom's couplings add up to: Ni −0.13 meV.", "Cooled in UppASD, the model ends in a spiral with a period of about 9.3 Å, 0.11 meV per spin below this order. In that state the Ni–Ni pairs at 6.38 Å that are parallel in this order have a mean cosine of −0.50, and the Ni–Ni pairs at 9.33 Å that are parallel in this order have a mean cosine of −1.00.", "In a classical Monte Carlo (UppASD) the cooled state orders at 0.31 K, against 0.40 K in mean field. That state isn't the collinear order that was calculated. The order's stiffness depends on distant couplings, which stand in for all longer ones, so the Monte Carlo's figure is rough. The Curie–Weiss temperature is −0.49 K for these classical spins.", "The remaining notes are on the crystal's structure and ground state.", "The magnetic order is undecided, since the lowest states are too close to rank with confidence."]}, "run_times": {"this_property": ["r²SCAN+U+rVV10 single point, 4 runs (18 atoms, spin-polarised): from 29 s (32 k-points) to 37 s (18 k-points) on 4 vCPUs (Intel Xeon), summing to 2.2 min.", "r²SCAN+U+rVV10 single point, 10 runs (spin-polarised): from 10 s to 42 s (both of those: 36 atoms, 12 k-points) on 16 vCPUs, summing to 3.3 min.", "UppASD, classical Heisenberg Monte Carlo temperature scan with the model's ground state (1 spin and 6 couplings per cell, supercells of some thousands of spins): 20 s on 16 vCPUs (AMD EPYC).", "Together these used 67 vCPU-minutes."]}}